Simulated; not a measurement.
{"formula": "NaDyPd6O8", "space_group": "Pm-3", "property": "phonon spectrum", "method": {"name": "harmonic phonons by finite displacements in r²SCAN", "program": "Our DFT code for the forces and phonopy 4.13 for the interpolation, with our own scripts for the force constants and sums", "known_error": "In our tests on crystals that r²SCAN makes metals without moments, the entropy at 298 K was typically 2% from the measured one and at worst 13% too low (13 crystals), the highest optical frequency at Γ, without any longitudinal shift, typically 4% and at worst 14% (14), and the zone's boundary wasn't tested."}, "notes": ["The force constants are from frozen waves at 4 distinct wavevectors, on a superlattice that is at least 11 Å across.", "The electrons are smeared by 0.15 eV, which weakens any anomaly that comes from the Fermi surface.", "The sums over the modes are given whether or not the crystal survives to each temperature, and leave out anharmonicity, thermal expansion and the electrons' part.", "The sums also lack the part of the 4f electrons that are held in the core.", "The k-points can move a metal's low modes far: in our tests a denser mesh raised one by half in one metal, and made a large imaginary one real in another.", "An instability that the Fermi surface causes between the calculated wavevectors could be missed, as could a weak one to a uniform strain.", "The Debye temperature is that of a Debye spectrum with the same mean frequency, and can lie far from the usual one, which rests on the sound waves.", "The dispersion's lines are in the reciprocal axes of the conventional cell, and run from Γ up to the wave that doubles the primitive cell. A point with * is interpolated, which is least sure for the lowest branches, and can make a real mode imaginary.", "Our tests of these vibrations against measurement had no crystal with a partly filled 4f shell in the core.", "The remaining notes are on the crystal's structure and ground state.", "Dy is calculated as trivalent, with its 4f electrons held in the core, so their moment and levels are left out. Its PAW file is pslibrary's, regenerated with an added f projector that was set by agreement with VASP."], "caution": "Some of these results are doubtful; see the notes after them.", "values": {"has_imaginary_modes": false, "highest_frequency_cm-1": 597, "optical_frequencies_at_gamma_cm-1": [116, 116, 116, 141, 141, 141, 156, 156, 156, 167, 167, 167, 169, 193, 193, 201, 201, 201, 221, 265, 265, 265, 332, 332, 332, 333, 333, 333, 420, 529, 529, 538, 538, 538, 545, 545, 545, 564, 564, 564, 582, 582, 589, 589, 589], "frequencies_at_zone_boundary_cm-1": {"X": [49, 68, 78, 105, 112, 119, 135, 144, 153, 154, 158, 160, 170, 170, 175, 178, 183, 183, 205, 205, 207, 213, 257, 273, 275, 303, 315, 327, 336, 349, 359, 408, 519, 532, 534, 547, 547, 550, 551, 554, 555, 562, 567, 572, 573, 578, 588, 597], "M": [78, 100, 104, 108, 117, 130, 130, 137, 147, 151, 155, 157, 157, 166, 176, 182, 184, 196, 206, 213, 220, 224, 227, 254, 291, 307, 313, 319, 325, 338, 368, 404, 523, 527, 540, 544, 545, 555, 559, 559, 562, 562, 570, 570, 574, 575, 578, 592], "R": [99, 99, 99, 138, 138, 143, 143, 143, 152, 152, 152, 156, 156, 156, 160, 160, 206, 206, 206, 212, 212, 212, 221, 251, 308, 308, 308, 335, 337, 337, 337, 406, 539, 539, 539, 541, 541, 541, 554, 554, 563, 563, 563, 572, 572, 581, 581, 581]}, "dispersion_cm-1": {"(ζ, 0, 0)": {"ζ = 0": [0, 0, 0, 116, 116, 116, 141, 141, 141, 156, 156, 156, 167, 167, 167, 169, 193, 193, 201, 201, 201, 221, 265, 265, 265, 332, 332, 332, 333, 333, 333, 420, 529, 529, 538, 538, 538, 545, 545, 545, 564, 564, 564, 582, 582, 589, 589, 589], "ζ = 1/4*": [31, 33, 81, 106, 109, 120, 136, 137, 152, 158, 158, 159, 165, 166, 167, 170, 188, 195, 195, 203, 206, 237, 247, 269, 269, 320, 321, 328, 336, 344, 345, 416, 523, 530, 534, 539, 544, 549, 551, 553, 559, 559, 566, 573, 583, 585, 585, 594], "ζ = 1/2": [49, 68, 78, 105, 112, 119, 135, 144, 153, 154, 158, 160, 170, 170, 175, 178, 183, 183, 205, 205, 207, 213, 257, 273, 275, 303, 315, 327, 336, 349, 359, 408, 519, 532, 534, 547, 547, 550, 551, 554, 555, 562, 567, 572, 573, 578, 588, 597]}, "(ζ, ζ, 0)": {"ζ = 0": [0, 0, 0, 116, 116, 116, 141, 141, 141, 156, 156, 156, 167, 167, 167, 169, 193, 193, 201, 201, 201, 221, 265, 265, 265, 332, 332, 332, 333, 333, 333, 420, 529, 529, 538, 538, 538, 545, 545, 545, 564, 564, 564, 582, 582, 589, 589, 589], "ζ = 1/4*": [47, 63, 94, 107, 118, 121, 130, 141, 148, 151, 158, 161, 163, 167, 175, 179, 179, 187, 193, 205, 212, 244, 252, 258, 268, 316, 323, 326, 335, 336, 355, 412, 522, 530, 535, 537, 550, 551, 553, 556, 560, 561, 563, 573, 579, 580, 586, 594], "ζ = 1/2": [78, 100, 104, 108, 117, 130, 130, 137, 147, 151, 155, 157, 157, 166, 176, 182, 184, 196, 206, 213, 220, 224, 227, 254, 291, 307, 313, 319, 325, 338, 368, 404, 523, 527, 540, 544, 545, 555, 559, 559, 562, 562, 570, 570, 574, 575, 578, 592]}, "(ζ, ζ, ζ)": {"ζ = 0": [0, 0, 0, 116, 116, 116, 141, 141, 141, 156, 156, 156, 167, 167, 167, 169, 193, 193, 201, 201, 201, 221, 265, 265, 265, 332, 332, 332, 333, 333, 333, 420, 529, 529, 538, 538, 538, 545, 545, 545, 564, 564, 564, 582, 582, 589, 589, 589], "ζ = 1/4*": [71, 71, 97, 114, 114, 135, 138, 138, 144, 154, 155, 155, 165, 171, 171, 180, 180, 189, 189, 189, 222, 243, 254, 254, 269, 318, 318, 321, 338, 338, 356, 409, 527, 527, 536, 536, 547, 552, 556, 556, 563, 563, 566, 572, 575, 575, 589, 589], "ζ = 1/2": [99, 99, 99, 138, 138, 143, 143, 143, 152, 152, 152, 156, 156, 156, 160, 160, 206, 206, 206, 212, 212, 212, 221, 251, 308, 308, 308, 335, 337, 337, 337, 406, 539, 539, 539, 541, 541, 541, 554, 554, 563, 563, 563, 572, 572, 581, 581, 581]}}, "density_of_states": {"bin_width_cm-1": 40, "percent_of_modes": [0, 3, 7, 14, 15, 6, 5, 5, 8, 1, 2, 0, 0, 17, 16]}, "mean_frequency_cm-1": 323, "mean_frequency_by_element_cm-1": {"Na": 163, "Dy": 115, "Pd": 202, "O": 459}, "debye_temperature_of_the_mean_frequency_K": 619, "widest_gap_cm-1": 99, "branch_groups": [{"branches": 31, "range_cm-1": [0, 368], "kinetic_energy_percent": {"Pd": 54, "O": 26}}, {"branches": 1, "range_cm-1": [404, 420], "kinetic_energy_percent": {"O": 96}}, {"branches": 16, "range_cm-1": [519, 597], "kinetic_energy_percent": {"O": 93}}], "zero_point_energy_meV_per_atom": 60.0, "vibrational_free_energy_meV_per_atom": {"50 K": 60, "100 K": 58, "200 K": 48, "298 K": 30, "600 K": -64, "1000 K": -244}, "vibrational_entropy_J_per_K_mol_atoms": {"50 K": 1.3, "100 K": 5.5, "200 K": 14.2, "298 K": 21.5, "600 K": 36.8, "1000 K": 49.0}, "isochoric_heat_capacity_J_per_K_mol_atoms": {"50 K": 3.3, "100 K": 9.1, "200 K": 16.2, "298 K": 19.9, "600 K": 23.4, "1000 K": 24.4}, "isochoric_specific_heat_at_298_K_J_per_g_K": 0.334, "mean_on_site_force_constant_N_per_m": {"Na": 37, "Dy": 150, "Pd": 329, "O": 216}, "rms_displacement_along_one_axis_at_298_K_Å": {"Na": 0.116, "Dy": 0.073, "Pd": 0.061, "O": 0.076}, "rms_displacement_along_one_axis_at_0_K_Å": {"Na": 0.068, "Dy": 0.032, "Pd": 0.031, "O": 0.053}}, "structure": {"cell": {"a": 5.752}, "sites": [["Na", "1a", 0, 0, 0], ["Dy", "1b", 0.5, 0.5, 0.5], ["Pd", "6f", 0.2492, 0, 0.5], ["O", "8i", 0.2589, 0.2589, 0.2589]], "relaxed_in": "r²SCAN", "starting_structure": "a calculated one from the Open Quantum Materials Database"}, "ground_state": {"method": "r²SCAN", "program": "our DFT code", "energy_above_hull_meV_per_atom": 0, "magnetic_order_without_4f_moments": "none"}, "notes_on_the_results": {"notes": ["The zone's boundary is listed only where a wave doubles the cell. The softest mode there has 52% of its kinetic energy on Pd, 33% on Dy and 16% on O, and moves the atoms mostly across the wavevector. Dy moves furthest.", "It's calculated as a metal, without LO–TO splitting, so if the real crystal has a gap, the top of each band of modes may be too low.", "The remaining notes are on the crystal's structure and ground state.", "The ground state's bands, in r²SCAN, touch or overlap only slightly, and that functional can close a real gap."]}, "run_times": {"this_property": ["Our DFT code, r²SCAN single point (16 atoms, 256 k-points): 14 s on 4 vCPUs (AMD EPYC).", "Our DFT code, r²SCAN single point, 24 runs: from 18 s (16 atoms, 256 k-points) to 64 s (32 atoms, 128 k-points) on 16 vCPUs (AMD EPYC), summing to 18 min.", "phonopy, phonon spectrum and thermal properties from given force constants (16 atoms): 2 s on 4 vCPUs (AMD EPYC).", "phonopy, phonon density of states from given force constants (16 atoms): 2 s on 4 vCPUs (AMD EPYC).", "phonopy, phonon dispersion from given force constants (16 atoms): 2 s on 4 vCPUs (AMD EPYC).", "Together these used 4.8 vCPU-hours."]}}